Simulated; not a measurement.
{"material": "amorphous Ge₃₉Se₆₁", "family": "infrared chalcogenide glasses", "design": {"base": "Se", "second": "Ge", "second_percent": 39, "third": null, "third_percent": 0, "fourth": null, "fourth_percent": 0}, "nominal_atomic_percent": {"Ge": 39.0, "Se": 61.0}, "method": "One cell of this glass, which learned potentials quenched from the melt and DFT then relaxed. One cell's values scatter about the glass's. The melts were cooled under a load, which was chosen to bring six trial glasses near their measured densities. So fast a quench leaves more disorder than a real glass has, and the composition may really crystallise or unmix. VASP then calculated the cells in r²SCAN+rVV10 at one k-point, without spin. A cell counts as relaxed if no force is over 0.15 eV/Å. A learned potential proposes how the ions follow a strain or a field, and directions in which it slides are pinned. That can leave one cell's modulus a fifth too high. The moduli are Voigt's averages, an upper bound. Neighbours are counted within 0.4 Å of the sum of their covalent radii but not across four-membered rings, and their means are over the atoms. The mean bond length averages each kind of bond's median. The formation energy is from the elements' crystals and molecules, whose runs had their own cutoff and k-meshes, with no correction. The electrons' responses are plain r²SCAN's. The spectrum is of independent electrons on a finer mesh, with the empty bands raised by HSE06's shift. Tauc's line is fitted where α is 100,000 to 400,000 per cm. The index is at 1550 nm, from that spectrum alone. The index leaves out the defects' absorption, below the Tauc gap or under 0.25 eV in r²SCAN. A nearly gapless cell's index can be a fifth from the others'.", "check_against_measurements": {"summary": "Against measurements on chalcogenide films and glasses, this method's mean error, and its root-mean-square error in a change, were: density 3% low and 4% (32 cases, and 1 with no value); Young's modulus 14% low and 20% (32 cases); index 7% high and 11% (18 cases); dielectric constant κ 4% high and 24% (8 cases, and 2 with no value); Tauc gap 22% low and 29% (27 cases). Over amorphous materials of all sorts, they were 1% high and 2% for 50 bond lengths, and 1% high and 13% for 53 coordination numbers. Between like materials the Tauc gap did no better than predicting no change. There were too few cases to judge dielectric constant κ. No formation energy or thermal conductivity was compared.", "properties": {"density": {"bar": "met", "least_change_taken_as_resolved": "10%"}, "Young's modulus": {"bar": "missed, with an error in a change of 20%, against a bar of 13% and 44% for predicting no change", "least_change_taken_as_resolved": "22%"}, "refractive index": {"bar": "missed, with an error in a change of 11%, against a bar of 3.5% and 22% for predicting no change", "least_change_taken_as_resolved": "13%"}, "mean bond length": {"bar": "missed, with an error in a change of 2.7% among films, against a bar of 2% and 22% for predicting no change", "least_change_taken_as_resolved": "4%"}, "mean coordination number": {"bar": "missed, with an error in a change of 13% (15% among films), against a bar of 10% and 69% for predicting no change", "least_change_taken_as_resolved": "17%"}}, "failed": {"Tauc gap, between like materials": "an error in a change of 29%, against a bar of 9% and 24% for predicting no change"}}, "atoms_in_the_cell": {"Ge": 39, "Se": 61}, "density_g_per_cm3": 4.567, "youngs_modulus_gpa": 21.254, "mean_coordination": 2.72, "mean_bond_length_angstrom": 2.404, "formation_energy_ev_per_atom": -0.176, "static_dielectric_constant": 15.287, "refractive_index": 2.905, "tauc_gap_ev": 1.163, "bulk_modulus_gpa": 18.19, "shear_modulus_gpa": 8.141, "electronic_dielectric_constant": 7.934, "hse06_gap_between_levels_at_gamma_ev": 1.246, "failures": [], "structure_from_the_learned_potential": {"cubic_cell_side_angstrom": 13.979, "positions_angstrom": {"Ge": [[12.997, 13.375, 10.991], [9.4, 0.756, 11.311], [13.209, 0.332, 4.475], [5.876, 8.053, 5.756], [12.328, 4.552, 7.408], [12.753, 6.562, 0.521], [4.072, 6.236, 12.328], [0.626, 1.866, 2.141], [9.405, 13.624, 2.392], [4.0, 4.986, 5.971], [0.611, 10.418, 10.399], [2.928, 9.692, 4.481], [13.488, 10.678, 3.299], [8.785, 11.951, 10.256], [10.738, 8.196, 2.115], [9.394, 1.916, 5.655], [8.218, 10.467, 8.237], [7.442, 7.294, 13.398], [13.132, 7.361, 9.286], [3.814, 8.944, 13.755], [7.732, 2.714, 2.102], [3.459, 11.584, 1.485], [6.927, 3.668, 12.69], [10.689, 8.352, 6.898], [0.918, 4.619, 13.414], [0.683, 3.851, 8.08], [4.401, 11.246, 7.4], [8.992, 8.692, 11.126], [6.216, 2.425, 7.517], [2.77, 12.45, 12.246], [4.398, 13.788, 9.163], [0.536, 7.164, 6.164], [9.472, 10.753, 3.773], [7.504, 4.961, 5.486], [8.549, 11.055, 0.527], [5.78, 0.459, 0.333], [0.689, 3.288, 5.035], [0.684, 12.298, 7.605], [0.466, 1.004, 9.87]], "Se": [[1.879, 10.026, 0.623], [8.477, 8.901, 2.061], [1.075, 6.339, 1.066], [9.802, 13.82, 9.158], [3.972, 13.516, 6.815], [10.009, 10.867, 6.809], [2.688, 9.72, 6.845], [8.09, 7.253, 5.29], [11.541, 9.16, 4.158], [4.395, 6.808, 0.65], [6.935, 9.349, 12.012], [13.291, 11.973, 5.473], [13.024, 9.044, 7.601], [9.661, 6.812, 12.269], [7.657, 4.3, 7.745], [4.764, 8.374, 3.702], [13.21, 3.508, 3.029], [2.752, 0.633, 10.787], [2.214, 1.646, 3.885], [0.954, 8.672, 3.754], [12.654, 5.029, 12.706], [5.727, 1.673, 2.547], [11.018, 2.445, 7.277], [10.4, 0.014, 4.561], [9.501, 1.558, 1.026], [11.074, 5.893, 2.071], [13.836, 3.177, 10.35], [0.422, 0.778, 7.561], [7.722, 13.167, 12.063], [5.022, 2.392, 12.877], [4.764, 6.767, 7.398], [6.206, 1.28, 9.589], [5.394, 10.609, 0.464], [3.884, 3.039, 7.344], [12.691, 11.742, 9.267], [4.786, 11.487, 9.721], [8.873, 3.099, 11.332], [12.4, 5.883, 5.467], [1.452, 2.375, 13.947], [7.387, 12.415, 2.433], [6.25, 5.664, 11.441], [11.455, 0.429, 12.5], [7.216, 0.969, 5.915], [11.272, 5.907, 9.155], [1.17, 6.243, 8.652], [0.271, 12.003, 12.505], [9.106, 3.776, 4.043], [3.175, 11.955, 3.806], [10.437, 10.548, 11.276], [13.478, 13.771, 2.059], [7.631, 4.671, 0.794], [3.173, 13.737, 0.509], [6.446, 10.406, 6.362], [2.457, 4.716, 11.574], [10.779, 11.867, 1.62], [13.36, 8.48, 11.326], [5.562, 4.601, 4.247], [3.495, 8.403, 11.487], [12.201, 8.902, 0.402], [2.121, 5.406, 4.646], [8.454, 8.163, 8.834]]}}, "structure_relaxed_by_dft": {"cubic_cell_side_angstrom": 14.064, "positions_angstrom": {"Ge": [[13.071, 13.407, 11.165], [9.651, 0.847, 11.592], [13.435, 0.311, 4.403], [5.705, 8.133, 5.662], [12.389, 4.628, 7.439], [13.02, 6.536, 0.609], [4.318, 6.169, 12.331], [0.639, 1.855, 2.044], [9.161, 13.706, 2.732], [3.888, 5.051, 6.122], [0.522, 10.387, 10.347], [2.771, 9.624, 4.354], [13.384, 10.62, 3.169], [9.288, 12.119, 10.346], [10.84, 8.222, 2.059], [9.414, 2.108, 5.669], [8.167, 10.894, 8.358], [7.803, 7.385, 13.505], [13.119, 7.398, 9.338], [4.026, 8.896, 13.819], [7.647, 2.811, 2.162], [3.518, 11.554, 1.398], [7.038, 3.639, 12.797], [10.624, 8.805, 6.881], [1.096, 4.611, 13.472], [0.642, 3.877, 8.164], [4.317, 11.282, 7.2], [9.504, 8.949, 11.366], [6.212, 2.492, 7.573], [2.916, 12.507, 12.196], [4.39, 13.818, 9.082], [0.51, 7.2, 6.166], [8.993, 10.696, 3.725], [7.402, 5.066, 5.516], [8.662, 11.186, 13.903], [5.956, 0.355, 0.501], [0.534, 3.121, 5.051], [0.419, 12.248, 7.619], [0.375, 0.949, 9.917]], "Se": [[2.025, 9.934, 0.494], [8.615, 8.87, 1.561], [1.267, 6.263, 1.114], [10.194, 0.138, 9.415], [3.901, 13.605, 6.753], [9.981, 11.233, 6.738], [2.498, 9.841, 6.722], [7.952, 7.366, 5.302], [11.482, 9.199, 4.122], [4.582, 6.726, 0.576], [7.324, 9.557, 12.135], [13.335, 12.057, 5.346], [12.999, 9.155, 7.717], [9.997, 6.944, 12.404], [7.63, 4.421, 7.782], [4.45, 8.077, 3.663], [13.298, 3.492, 2.949], [2.768, 0.602, 10.761], [2.189, 1.611, 3.843], [0.785, 8.616, 3.643], [12.921, 5.067, 12.81], [5.615, 1.8, 2.587], [11.046, 2.585, 7.312], [10.511, 0.305, 4.612], [9.226, 1.399, 1.112], [11.243, 5.906, 2.063], [13.85, 3.132, 10.412], [0.231, 0.659, 7.611], [7.894, 13.329, 12.032], [5.266, 2.177, 12.942], [4.663, 6.923, 7.426], [6.287, 1.12, 9.535], [5.537, 10.541, 0.638], [3.871, 3.145, 7.561], [12.573, 11.729, 9.5], [4.686, 11.491, 9.561], [9.109, 3.172, 11.651], [12.462, 5.939, 5.488], [1.552, 2.33, 13.958], [7.205, 12.622, 3.305], [6.397, 5.479, 11.357], [11.632, 0.302, 12.854], [7.283, 1.089, 5.941], [11.301, 5.911, 9.207], [1.086, 6.274, 8.697], [0.437, 12.007, 12.516], [9.06, 3.939, 4.052], [3.046, 11.897, 3.679], [10.679, 10.863, 12.235], [13.579, 13.829, 1.995], [7.558, 4.766, 0.823], [3.302, 13.736, 0.441], [6.236, 10.431, 6.041], [2.642, 4.685, 11.63], [10.533, 11.927, 2.064], [13.385, 8.485, 11.397], [5.419, 4.592, 4.374], [3.84, 8.379, 11.516], [12.53, 8.897, 0.527], [1.976, 5.354, 4.82], [9.046, 8.605, 9.065]]}}, "run_times": ["melt and quench on a learned NEP in LAMMPS, and an anneal on PET-MAD-S 1.6, 6 runs (100 atoms): 710 to 750 s each on 4 vCPUs (Intel Xeon).", "r²SCAN+rVV10 relaxation in VASP, 6 runs (100 atoms): 349 to 3,459 s each on 16 vCPUs (AMD EPYC, Intel Xeon).", "r²SCAN response to a field in VASP, 4 runs (100 atoms): 1,932 to 2,663 s each on 16 vCPUs (AMD EPYC).", "r²SCAN+rVV10 force constants in VASP, 4 runs (100 atoms): 472 to 861 s each on 16 vCPUs (AMD EPYC, Intel Xeon).", "r²SCAN+rVV10 elastic constants in VASP, 6 runs (100 atoms): 705 to 1,176 s each on 16 vCPUs (AMD EPYC, Intel Xeon).", "HSE06 levels in VASP, 4 runs (100 atoms): 139 to 193 s each on 16 vCPUs (AMD EPYC, Intel Xeon).", "r²SCAN optical spectrum in VASP, 4 runs (100 atoms): 333 to 849 s each on 16 vCPUs (AMD EPYC, Intel Xeon)."]}